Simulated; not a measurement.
{"formula": "Mn3FeCr8O16", "space_group": "Cm", "property": "orbital make-up of the electronic states", "method": {"name": "r²SCAN+U (U = 1.7 eV on Mn, 2.5 eV on Fe and 1 eV on Cr), with Löwdin's projections of the states", "program": "our DFT code", "known_error": "In our tests on eleven compounds of Cr to Ni, VASP's U, which acts on other orbitals than our DFT code's, gave the d states 1 to 9 points more of the valence edge, in one made the lowest empty state another band's, and moved the d states' centre up by up to 0.4 eV and the anion's p down by up to 0.6 in the five where those were compared, while another choice of orbitals often changes a share by 10 to 60% of itself."}, "notes": ["Our DFT code projects the states on free atoms' orbitals, made orthogonal by Löwdin's method, and our own script averages over energy, so counts and shares are approximate.", "A shell's centre is the mean energy of the middle 80% of its filled states, over all its element's atoms, and its marks are the means around their 10% and 90% points. Its count includes its share of the bonds, so a formally empty shell has one too.", "What a shell has below the lowest energy that is counted, as in the 2s bands of N, O and F, is left out, so its count can be short.", "Energies are from the valence-band top, and states are counted down to −12 eV. A shell may have gaps between its marks, so its centre is a mean and needn't be a level. Weight in a distant band can pull a mark far out, and the centre too.", "The U lowers the filled states of the shell that it acts on and raises the empty ones, so these figures depend on its size.", "The shares of the highest filled and the lowest empty state are means over any states that are degenerate with them. Those within 0.3 eV can differ, since a flatter band nearby can outweigh that state.", "The rest of the states lies in shells that aren't named, such as most elements' outer s, or in no orbital, as between the atoms. Most metals' empty p shells aren't projected on, so their neighbours' counts and shares take in part of that weight.", "The remaining notes are on the crystal's structure and ground state.", "In our tests on oxides, the gap in r²SCAN with a U missed measured ones by 0.5 eV on average, and was about as often too wide as too narrow.", "r²SCAN+U can choose the wrong magnetic order, or give one to a crystal that really has none.", "With a U, an order of the d orbitals can distort a crystal far more than it really does."], "caution": "The crystal's structure or ground state is in some doubt; see the notes after the results.", "values": {"filled_shells": {"Mn 3d": {"electrons_per_atom": 5.2, "centre_eV": -2.87, "lower_mark_eV": -5.6, "upper_mark_eV": -1.2}, "Fe 3d": {"electrons_per_atom": 6.2, "centre_eV": -3.55, "lower_mark_eV": -6.2, "upper_mark_eV": -0.5}, "Cr 3d": {"electrons_per_atom": 4.1, "centre_eV": -2.89, "lower_mark_eV": -6.2, "upper_mark_eV": -1.0}, "O 2p": {"electrons_per_atom": 5.1, "centre_eV": -4.5, "lower_mark_eV": -6.4, "upper_mark_eV": -1.9}}, "shares_within_0.3_eV_of_the_valence_band_top_percent": {"Fe 3d": 79, "O 2p": 12, "Cr 3d": 8, "the rest": 1}, "shares_within_0.3_eV_of_the_conduction_band_bottom_percent": {"Cr 3d": 64, "O 2p": 9, "Fe 3d": 7, "Mn 3d": 5, "the rest": 16}, "shares_of_the_highest_filled_state_percent": {"Fe 3d": 77, "O 2p": 14, "Cr 3d": 8, "the rest": 2}, "shares_of_the_lowest_empty_state_percent": {"Cr 3d": 62, "Fe 3d": 8, "O 2p": 6, "Mn 3d": 3, "the rest": 20}, "other_spins_edge_below_the_valence_band_top_eV": 0.73, "other_spins_edge_above_the_conduction_band_bottom_eV": 0.15, "top_and_bottom_have_opposite_spins": false}, "structure": {"cell": {"a": 10.354, "b": 5.954, "c": 10.354, "beta": 109.79}, "sites": [["Mn", "2a", 0, 0, 0], ["Mn", "2a", 0.1251, 0, 0.3753], ["Mn", "2a", 0.5012, 0, 0.4999], ["Fe", "2a", 0.6261, 0, 0.8747], ["Cr", "2a", 0.0641, 0, 0.6878], ["Cr", "2a", 0.313, 0, 0.9376], ["Cr", "2a", 0.5621, 0, 0.1872], ["Cr", "2a", 0.8131, 0, 0.4374], ["Cr", "4b", 0.3117, 0.2502, 0.1865], ["Cr", "4b", 0.3146, 0.2502, 0.6883], ["O", "2a", 0.1959, 0, 0.5845], ["O", "2a", 0.2084, 0, 0.0682], ["O", "2a", 0.4195, 0, 0.808], ["O", "2a", 0.4307, 0, 0.291], ["O", "2a", 0.6922, 0, 0.0812], ["O", "2a", 0.7101, 0, 0.5694], ["O", "2a", 0.9161, 0, 0.3052], ["O", "2a", 0.9328, 0, 0.7916], ["O", "4b", 0.1947, 0.2777, 0.3049], ["O", "4b", 0.1959, 0.2253, 0.8056], ["O", "4b", 0.43, 0.2226, 0.0698], ["O", "4b", 0.4314, 0.2777, 0.5699]], "relaxed_in": "r²SCAN+U (U = 1.7 eV on Mn, 2.5 eV on Fe and 1 eV on Cr)", "starting_structure": "a guess, made by putting other elements into another crystal's structure, and relaxing or resizing it with learned potentials"}, "ground_state": {"method": "r²SCAN+U", "program": "our DFT code", "energy_above_hull_meV_per_atom": 0, "magnetic_order": "ferrimagnetic"}, "notes_on_the_results": {"notes": ["The remaining notes are on the crystal's structure and ground state.", "The crystal's structure is within 0.1 Å of space group R3m.", "The crystal's relaxation began in space group R3m with 28 atoms in the primitive cell, and didn't keep that symmetry.", "The electrons with a U may settle in several states, and this is the lowest that a search found in this cell."]}, "run_times": {"this_property": ["Our DFT code, r²SCAN+U single point with density of states (28 atoms, 5×5×5 k-mesh, 11×11×11 k-mesh for the density of states, spin-polarised): 5.9 min on 16 vCPUs (AMD EPYC)."]}}